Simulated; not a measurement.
{"formula": "C6O3N6", "space_group": "P6_3/m", "property": "lattice thermal conductivity", "of": {"temperature_K": 300}, "method": {"name": "the phonons' Boltzmann equation with three-phonon, four-phonon and isotope scattering, and wave-like tunnelling between branches, on forces from r²SCAN+rVV10", "program": "The DFT code, phono3py 4.13 and FourPhonon 1.3, with our own scripts for the force constants", "known_error": "In our tests near 300 K, some in PBEsol, crystals that were too anharmonic for this method or had imaginary modes came out at 0.3 to 4 times the measured value."}, "notes": ["An element's sites are numbered in the order in which the structure lists them.", "Wavevectors q are in the reciprocal axes of the conventional cell.", "The remaining notes are on the crystal's structure and ground state.", "In a crystal of molecules, the gap in r²SCAN+rVV10 was typically 35 to 45% narrower than by G₀W₀ in our tests."], "caution": "Some of these results are doubtful; see the notes after them.", "structure": {"cell": {"a": 9.053, "c": 5.342}, "sites": [["C", "6h", 0.1486, 0.5279, 0.25], ["C", "6h", 0.2044, 0.7095, 0.25], ["O", "6h", -0.0017, 0.4148, 0.25], ["N", "6h", 0.0835, 0.7497, 0.25], ["N", "6h", 0.2156, 0.1968, 0.25]], "relaxed_in": "r²SCAN+rVV10", "starting_structure": "a measured one from the Crystallography Open Database"}, "values": {"conductivity_W_per_m_K": null}, "ground_state": {"method": "r²SCAN+rVV10", "program": "dft", "energy_above_hull_meV_per_atom": 507, "magnetic_order": "none"}, "notes_on_the_results": {"notes": ["The conductivity isn't settled, since the calculation gives its phonons a mean width of 27.8% of their frequencies, counting none as over 100%, which is too wide for the method, whose limit is 8%. That width may be the method's error, since the crystal has stiff bonds, with phonons up to 2255 cm⁻¹, and where such bonds swing, as in a molecular ion, this method can overstate four-phonon scattering. Without four-phonon scattering, whose calculated rates are unsure once they are so high, the mean width would be 3.3%. The fitted force constants give no imaginary phonon.", "Much of the heat would pass by tunnelling between modes, which this method overestimates in a crystal of weakly bound layers, chains or molecules. The solution itself came to 0.84 W/(m K), as a mean over directions. That and the figures below may be far off, and count as no values. In our tests, crystals that were too anharmonic mostly came out at 0.4 to 0.9 times their measured conductivities, but CuI at 4 times. The force constants were fitted to the forces in 48 randomly displaced supercells, with Born charges found by perturbation theory with r²SCAN.", "By direction, the solution came to 1.02 W/(m K) in the plane of a and b, and 0.48 along c. Across weak bonds the value is the least sure: in three layered crystals, other random supercells moved it by 11 to 24%, and the ratio of the best direction to the worst by up to 37%. The middle principal value, 1.02, may be too high, since 77% of it is tunnelling between modes, which this method overestimates across weakly bound chains or molecules.", "The heat capacity is 1.82 MJ/(m³ K). In displacements as large as classical thermal motion's, the cubic forces are 13% of the harmonic ones. The strongest bonds set that figure, which says little of a loosely held atom. Over all the modes, most of which carry little heat, the phonons' widths are on average 27.8% of their frequencies, and would be 3.3% without four-phonon scattering. Four-phonon collisions make 37% of the scattering of those that carry the heat.", "Half of the heat is carried by phonons below 39 cm⁻¹, and nine tenths below 90, in a spectrum that reaches 2255 and whose widest gap runs from 1672 to 2212. Half is carried by free paths of over 4.3 nm, in modes that hold 1.2% of the heat capacity. Half is carried by phonons that are faster than 1.9 km/s, and half by those that live longer than 2.0 ps. These medians follow whichever modes still carry the heat, so more scattering can raise them. Those figures are of the mean over directions. In the worst one, half of the heat is carried by modes that hold 0.84% of the heat capacity, and the carriers' velocities have a median component that way of 1.5 km/s, and their lifetimes a median of 2.0 ps. In the best, those are 0.64%, 1.4 km/s and 2.0 ps.", "By frequency, in steps of 20 cm⁻¹ from zero, the shares of the heat are 14, 45, 16, 10, 10 and 3%, with 3% above 120. By branch, counted from the lowest at each wavevector, the first 6 carry 23, 27, 21, 4, 7 and 3%, and the other 84 together 16%.", "These are the 8 modes with the largest shares of the heat on this mesh of 175 wavevectors, each with its number of equivalent wavevectors, its frequency, speed and lifetime, and their joint share: branch 3 at q = (1/5, 0, 1/7), ×12, 39 cm⁻¹, 3.1 km/s, 2.1 ps, 8.1%; branch 2 at q = (1/5, 0, 0), ×6, 16 cm⁻¹, 2.1 km/s, 6.5 ps, 6.5%; branch 1 at q = (1/5, 0, 1/7), ×12, 21 cm⁻¹, 1.9 km/s, 4.5 ps, 6.3%; branch 3 at q = (0, 0, 1/7), ×2, 32 cm⁻¹, 3.5 km/s, 4.8 ps, 5.0%; branch 2 at q = (1/5, 0, 1/7), ×12, 24 cm⁻¹, 2.0 km/s, 2.6 ps, 4.1%; branch 1 at q = (1/5, 1/5, 1/7), ×12, 33 cm⁻¹, 2.0 km/s, 2.5 ps, 3.1%; branch 2 at q = (1/5, 1/5, 1/7), ×12, 34 cm⁻¹, 2.1 km/s, 2.1 ps, 3.1%; branch 5 at q = (1/5, 0, 2/7), ×12, 65 cm⁻¹, 3.1 km/s, 0.97 ps, 2.9%. The modes nearest Γ also stand for the longer waves that the mesh misses, so their shares, and those of the lowest frequencies, depend on the mesh. The four-phonon rates are sampled at random, so the lifetime and share of a mode that is scattered mostly that way can be far off.", "It would be 35% higher without four-phonon scattering, the same with one isotope of each element, and the same by relaxation times. Tunnelling between modes gives 65% of it, or 0.55 W/(m K), which is left out of the shares of the heat above. Our own correction for the longest sound waves, which phono3py's mesh samples poorly, gives 6% of the conductivity. In grains of 100 nm, whose walls scatter every phonon, it is 0.82 W/(m K), or 98% as much. That includes 0.55 W/(m K) of tunnelling, which was calculated again with the walls' scattering added to the modes' widths. Of the heat in those grains, tunnelling aside, half is carried below 39 cm⁻¹ and nine tenths below 90, and the lowest three branches carry 69%. With tunnelling, the conductivity within such a grain is 1.01 W/(m K) along a, 1.01 along b and 0.45 along c. Tunnelling isn't calculated again for the mean values without four-phonon scattering and with one isotope of each element, but is held at 0.55 W/(m K).", "By the fitted force constants, the lowest optical mode at Γ is 69 cm⁻¹, moving the atoms mostly perpendicular to c, with 45% of its kinetic energy on N (24% on N2 and 21% on N1), 33% on C (17% on C2 and 16% on C1) and 22% on O; and the lowest mode of the waves that double the cell, at M, is 33 cm⁻¹, moving the atoms mostly along c, with 61% of its kinetic energy on N (38% on N2 and 23% on N1), 21% on O and 18% on C. Under 40 cm⁻¹ the fit can be off by tens of cm⁻¹, and can hide a weak instability. A mode can be low because its atoms are heavy, so these shares needn't show which atom is held most loosely.", "At 300 K its phonons are strongly damped. Heat then also shifts their frequencies, which is left out, and can change the value by a third or more. The widths and the four-phonon share may be too high, and the conductivity too low, since the crystal has stiff bonds, with phonons up to 2255 cm⁻¹, and where such bonds swing, as in a molecular ion, this method can overstate four-phonon scattering.", "A separate calculation of its harmonic spectrum, by frozen waves, found no imaginary mode at its own wavevectors."]}, "run_times": {"this_property": ["Drawing of randomly displaced supercells: 3 s on 4 vCPUs (Intel Xeon).", "r²SCAN+rVV10 single point, 52 runs: from 5 s (90 atoms, 4 k-points) to 28 s (150 atoms, 4 k-points) on 16 vCPUs, summing to 10 min.", "r²SCAN DFPT permittivity and Born charges with their ground state (30 atoms, 45 k-points, further k-points of its own for the field's response): 21 s on 16 vCPUs (AMD EPYC).", "phono3py and FourPhonon, phonon Boltzmann transport with three-phonon scattering and randomly sampled four-phonon processes, after a fit of force constants to given forces (30 atoms, 175 three-phonon q-points): 4.2 min on 16 vCPUs (AMD EPYC).", "Together these used 3.9 vCPU-hours."]}}